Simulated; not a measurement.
{"formula": "CdCr2S4", "space_group": "Fd-3m", "property": "sound speeds, the Debye temperature, and rough estimates of the thermal conductivity", "method": {"name": "Christoffel's equation for sound, starting from the crystal as relaxed in PBE", "program": "dft", "run_in": "PBE", "by_quantity": ["Debye temperature, longitudinal speed of sound, transverse speed of sound: PBE, from the elastic constants"], "in_general": "The elastic constants, from strained cells in the ground state's own method, give the speeds and the Debye temperature. Cahill's model gives the conductivity of a glass, and Slack's formula a rough one for the crystal, with no scattering calculated and the anharmonicity guessed from Poisson's ratio. In our test on 51 measured crystals, with r²SCAN's elastic constants, Slack's was typically off by a factor of 2.6, either way. The ground state's own program gives the stresses. Our own scripts fit the elastic constants to them, and apply the published formulas."}, "structure": {"origin_choice": 2, "cell": {"a": 10.309}, "sites": [["Cd", "8a", 0.125, 0.125, 0.125], ["Cr", "16d", 0.5, 0.5, 0.5], ["S", "32e", 0.266, 0.266, 0.266]], "relaxed_in": "PBE", "starting_structure": "a measured one from the Crystallography Open Database"}, "values": {"longitudinal_sound_speed_of_a_polycrystal_in_km/s": 5.46, "shear_sound_speed_of_a_polycrystal_in_km/s": 2.76, "Debye_mean_of_the_sound_speeds_in_km/s": 3.08, "highest_sound_speed_in_any_direction_in_km/s": 5.73, "lowest_sound_speed_in_any_direction_in_km/s": 2.28, "acoustic_impedance_of_a_polycrystal_in_MRayl": 22.8, "Debye_temperature_from_the_elastic_constants_in_K": 340, "least_lattice_thermal_conductivity_at_300_K_by_Cahill's_model_in_W/(m_K)": 0.76, "lattice_thermal_conductivity_at_300_K_by_Slack's_formula_in_W/(m_K)": 2.4}, "notes_on_the_results": {"notes": ["Sound, from the elastic constants by the DFT code's PBE: in a polycrystal 5.46 km/s lengthwise and 2.76 in shear, from a bulk modulus of 82.2 GPa, a shear modulus of 31.9 GPa and a density of 4.18 g/cm³. Its acoustic impedance is 22.8 MRayl.", "The three waves' speeds in km/s are 5.16, 3.14 and 3.14 along a. Over all directions they range from 2.28 to 5.73.", "Debye temperature: 340 K, from a mean speed of 3.08 km/s, which is over the single crystal's directions and weights the slowest waves most.", "Cahill's model gives 0.76 W/(m K) at 300 K for the conductivity that its lattice would have as a glass, which is roughly the least that it could have.", "Slack's formula gives 2.4 W/(m K) at 300 K, for 14 atoms in the primitive cell and a Grüneisen parameter of 1.96, which is only guessed from Poisson's ratio, 0.33. No scattering of phonons was calculated."]}, "run_times": {"this_calculation": ["PBE relaxation in a fixed cell for the elastic constants, 3 runs (14 atoms, 6×6×6 k-mesh, spin-polarised): from 7 s (2 steps) to 51 s (4 steps) on 16 vCPUs, summing to 82 s."]}}